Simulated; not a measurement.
{"formula": "YCoGa", "space_group": "Pnma", "property": "plasma frequency and Fermi velocity", "method": {"name": "r²SCAN", "program": "The DFT code and BoltzTraP2 26.3.1", "known_error": "In our tests on 28 metals, its plasma frequencies missed the measured ones by 13% in the median and were mostly too high, most of all in the magnets Fe and FeSn, at 1.7 and 2.6 times the measured."}, "notes": ["BoltzTraP2 interpolated the bands from 1870 irreducible k-points. The sums over the Fermi surface are at 300 K, without spin–orbit coupling. The plasma frequency is Drude's, unscreened. All electrons are taken to have one mean free path λ, which isn't calculated. Correlations that make electrons heavier are left out.", "These are the figures of the magnetic order that is given, and can change much with that order.", "The remaining notes are on the crystal's structure and ground state.", "r²SCAN puts the magnetic metals Cr, Fe and Co too low in energy beside many of their compounds, so one that has been made can seem unstable, most of all where that element is among its competing phases.", "A non-collinear magnetic order, of which none was calculated, may be lower.", "r²SCAN can give a metal moments that are too large, or that the real one lacks, and can choose the wrong order."], "caution": "The crystal's structure or ground state is in some doubt; see the notes after the results.", "structure": {"cell": {"a": 7.214, "b": 4.419, "c": 6.848}, "sites": [["Y", "4c", 0.0207, 0.25, 0.1954], ["Co", "4c", 0.3447, 0.25, 0.9284], ["Ga", "4c", 0.1937, 0.25, 0.6041]], "relaxed_in": "r²SCAN", "starting_structure": "a calculated one from the Materials Project"}, "values": {"plasma_frequency_eV": 2.44, "rms_fermi_velocity_1e5_m_per_s": 2.64, "resistivity_times_mean_free_path_1e-16_ohm_m2": 23.5, "lowest_plasma_frequency_eV": 1.86, "highest_plasma_frequency_eV": 2.98, "resistivity_times_mean_free_path_along_best_axis_1e-16_ohm_m2": 16.7, "resistivity_times_mean_free_path_along_worst_axis_1e-16_ohm_m2": 37.0}, "ground_state": {"method": "r²SCAN", "program": "dft", "energy_above_hull_meV_per_atom": 52, "magnetic_order": "antiferromagnetic"}, "notes_on_the_results": {"notes": ["The plasma frequency is 2.98 eV along b, 2.33 along c and 1.86 along a, with a root mean square of 2.44.", "The resistivity times λ is 16.7 × 10⁻¹⁶ Ω m² along b, 24.6 along c and 37.0 along a, with a harmonic mean of 23.5.", "The remaining notes are on the crystal's structure and ground state.", "Learned potentials relaxed some other structures of this formula and put them higher, and DFT didn't calculate them, so one may still be lower."]}, "run_times": {"this_property": ["r²SCAN single point with band energies, 10 runs (12 atoms, 400 k-points, spin-polarised): from 92 s (bands at 351 k-points) to 4.5 min (bands at 623 k-points) on 16 vCPUs, summing to 23 min.", "BoltzTraP2, band interpolation and Boltzmann transport, 4 runs (12 atoms, 14 bands): from 3 s (104 irreducible k-points) to 14 s (1,870 irreducible k-points) on 4 vCPUs (AMD EPYC), summing to 24 s.", "Together these used 6.1 vCPU-hours."]}}